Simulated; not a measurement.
{"formula": "Sc3InN2", "space_group": "P6_3/mmc", "property": "phonon spectrum", "method": {"name": "harmonic phonons by finite displacements in r²SCAN", "program": "The DFT code for the forces and phonopy 4.13 for the interpolation, with our own scripts for the force constants and sums", "known_error": "In our tests on crystals that r²SCAN makes metals without moments, the entropy at 298 K was typically 2% from the measured one and at worst 13% too low (13 crystals), the highest optical frequency at Γ, without any longitudinal shift, typically 4% and at worst 14% (14), and the zone's boundary wasn't tested."}, "notes": ["The force constants are from frozen waves at 8 distinct wavevectors, on a superlattice that is at least 12 Å across. The softest waves were calculated again with more k-points.", "The electrons are smeared by 0.15 eV, which weakens any anomaly that comes from the Fermi surface.", "The sums over the modes are given whether or not the crystal survives to each temperature, and leave out anharmonicity, thermal expansion and the electrons' part.", "The k-points can move a metal's low modes far: in our tests a denser mesh raised one by half in one metal, and made a large imaginary one real in another.", "An instability that the Fermi surface causes between the calculated wavevectors could be missed, as could a weak one to a uniform strain.", "The Debye temperature is that of a Debye spectrum with the same mean frequency, and can lie far from the usual one, which rests on the sound waves.", "The dispersion's lines are in the reciprocal axes of the conventional cell, and run from Γ up to the wave that doubles the primitive cell. A point with * is interpolated, which is least sure for the lowest branches, and can make a real mode imaginary."], "structure": {"cell": {"a": 3.236, "c": 20.036}, "sites": [["Sc", "2a", 0, 0, 0], ["Sc", "4f", "1/3", "2/3", 0.1235], ["In", "2b", 0, 0, 0.25], ["N", "4f", "1/3", "2/3", 0.5667]], "relaxed_in": "r²SCAN", "starting_structure": "a calculated one from the Open Quantum Materials Database"}, "values": {"has_imaginary_modes": false, "highest_frequency_cm-1": 559, "optical_frequencies_at_gamma_cm-1": [59, 59, 62, 62, 86, 86, 108, 112, 153, 153, 153, 153, 167, 229, 229, 229, 229, 257, 268, 367, 368, 425, 435, 457, 457, 458, 458, 466, 466, 466, 466, 541, 552], "frequencies_at_zone_boundary_cm-1": {"A": [33, 33, 33, 33, 58, 58, 80, 80, 80, 80, 149, 149, 153, 153, 153, 153, 229, 229, 229, 229, 260, 260, 368, 368, 428, 428, 457, 457, 457, 457, 465, 465, 465, 465, 543, 543], "M": [70, 70, 116, 116, 120, 121, 219, 220, 226, 227, 235, 235, 256, 256, 261, 261, 262, 266, 321, 322, 322, 323, 371, 373, 447, 448, 457, 457, 458, 458, 464, 465, 524, 524, 559, 559], "L": [70, 70, 116, 116, 120, 120, 219, 219, 226, 226, 235, 235, 256, 256, 261, 261, 265, 265, 321, 321, 323, 323, 372, 372, 447, 447, 457, 457, 458, 458, 464, 464, 524, 524, 559, 559]}, "dispersion_cm-1": {"(ζ, 0, 0)": {"ζ = 0": [0, 0, 0, 59, 59, 62, 62, 86, 86, 108, 112, 153, 153, 153, 153, 167, 229, 229, 229, 229, 257, 268, 367, 368, 425, 435, 457, 457, 458, 458, 466, 466, 466, 466, 541, 552], "ζ = 1/4": [68, 69, 93, 97, 106, 113, 160, 161, 164, 171, 194, 195, 208, 215, 246, 246, 252, 256, 258, 259, 297, 300, 353, 354, 432, 433, 455, 456, 462, 466, 468, 468, 497, 500, 521, 522], "ζ = 1/2": [70, 70, 116, 116, 120, 121, 219, 220, 226, 227, 235, 235, 256, 256, 261, 261, 262, 266, 321, 322, 322, 323, 371, 373, 447, 448, 457, 457, 458, 458, 464, 465, 524, 524, 559, 559]}, "(ζ, ζ, 0)": {"ζ = 0": [0, 0, 0, 59, 59, 62, 62, 86, 86, 108, 112, 153, 153, 153, 153, 167, 229, 229, 229, 229, 257, 268, 367, 368, 425, 435, 457, 457, 458, 458, 466, 466, 466, 466, 541, 552], "ζ = 1/3*": [96, 96, 115, 115, 120, 121, 238, 238, 241, 241, 242, 242, 279, 282, 282, 282, 283, 283, 317, 318, 328, 328, 330, 330, 448, 448, 449, 449, 477, 478, 514, 514, 515, 515, 516, 516], "ζ = 1/2": [70, 70, 116, 116, 120, 121, 219, 220, 226, 227, 235, 235, 256, 256, 261, 261, 262, 266, 321, 322, 322, 323, 371, 373, 447, 448, 457, 457, 458, 458, 464, 465, 524, 524, 559, 559]}, "(0, 0, ζ)": {"ζ = 0": [0, 0, 0, 59, 59, 62, 62, 86, 86, 108, 112, 153, 153, 153, 153, 167, 229, 229, 229, 229, 257, 268, 367, 368, 425, 435, 457, 457, 458, 458, 466, 466, 466, 466, 541, 552], "ζ = 1/4*": [17, 17, 28, 48, 48, 72, 72, 85, 85, 86, 130, 153, 153, 153, 153, 162, 229, 229, 229, 229, 258, 265, 368, 368, 425, 432, 457, 457, 457, 457, 465, 465, 465, 465, 540, 549], "ζ = 1/2": [33, 33, 33, 33, 58, 58, 80, 80, 80, 80, 149, 149, 153, 153, 153, 153, 229, 229, 229, 229, 260, 260, 368, 368, 428, 428, 457, 457, 457, 457, 465, 465, 465, 465, 543, 543]}}, "density_of_states": {"bin_width_cm-1": 40, "percent_of_modes": [0, 5, 11, 4, 5, 13, 13, 8, 7, 2, 4, 17, 7, 6]}, "mean_frequency_cm-1": 304, "mean_frequency_by_element_cm-1": {"Sc": 265, "In": 102, "N": 463}, "debye_temperature_of_the_mean_frequency_K": 583, "widest_gap_cm-1": 52, "branch_groups": [{"branches": 24, "range_cm-1": [0, 373], "kinetic_energy_percent": {"Sc": 71, "In": 25}}, {"branches": 12, "range_cm-1": [425, 559], "kinetic_energy_percent": {"N": 93}}], "zero_point_energy_meV_per_atom": 56.5, "vibrational_free_energy_meV_per_atom": {"50 K": 56, "100 K": 55, "200 K": 45, "298 K": 26, "600 K": -68, "1000 K": -249}, "vibrational_entropy_J_per_K_mol_atoms": {"50 K": 1.4, "100 K": 5.2, "200 K": 14.0, "298 K": 21.5, "600 K": 37.1, "1000 K": 49.5}, "isochoric_heat_capacity_J_per_K_mol_atoms": {"50 K": 3.1, "100 K": 8.7, "200 K": 16.8, "298 K": 20.5, "600 K": 23.7, "1000 K": 24.5}, "isochoric_specific_heat_at_298_K_J_per_g_K": 0.442, "mean_on_site_force_constant_N_per_m": {"Sc": 201, "In": 77, "N": 181}, "rms_displacement_along_one_axis_at_298_K_Å": {"Sc": 0.06, "In": 0.087, "N": 0.066}, "rms_displacement_along_one_axis_at_0_K_Å": {"Sc": 0.04, "In": 0.039, "N": 0.053}, "rms_displacement_by_axis_at_298_K_Å": {"Sc": {"c": 0.061, "perpendicular to c": 0.06}, "In": {"c": 0.07, "perpendicular to c": 0.094}, "N": {"c": 0.069, "perpendicular to c": 0.064}}}, "ground_state": {"method": "r²SCAN", "program": "dft", "energy_above_hull_meV_per_atom": 6, "magnetic_order": "none"}, "notes_on_the_results": {"notes": ["The zone's boundary is listed only where a wave doubles the cell. The softest mode there has 46% of its kinetic energy on Sc and 44% on In, and moves the atoms mostly perpendicular to c."]}, "run_times": {"this_property": ["r²SCAN single point (12 atoms, 768 k-points): 63 s on 4 vCPUs (Intel Xeon).", "r²SCAN single point, 51 runs: from 7 s (12 atoms, 1,600 k-points) to 9.1 min (48 atoms, 192 k-points) on 16 vCPUs, summing to 3.4 h.", "phonopy, phonon spectrum and thermal properties from given force constants (12 atoms): 2 s on 4 vCPUs (AMD EPYC).", "phonopy, phonon density of states from given force constants (12 atoms): 1 s on 4 vCPUs (AMD EPYC).", "phonopy, phonon dispersion from given force constants (12 atoms): 2 s on 4 vCPUs (AMD EPYC).", "Together these used 55 vCPU-hours."]}}